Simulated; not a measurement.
{"formula": "Pt2AlCrO8", "space_group": "Immm", "property": "electric field gradients and quadrupole couplings", "method": {"name": "r²SCAN", "program": "dft", "known_error": "In our tests on 74 crystals, none a known magnet or with a U, 83 quadrupole couplings lay typically 10% from the measured ones, but small ones can be far off, and in four salts with nearly degenerate d orbitals Fe's Mössbauer splittings were mostly 1.6 to 3 times too large."}, "notes": ["The gradients are for atoms at rest. Vzz is the tensor's principal value of largest size. A coupling is the size of eQVzz/h, for the isotope's tabulated quadrupole moment Q (Stone, IAEA, INDC(NDS)-0833, 2021). A site's number counts its element's sites in the structure's order.", "Spin–orbit coupling is left out, which can move the gradients at and beside Pt. In our tests it moved some heavy elements' by next to nothing, and Bi's in Bi₂Se₃ by over half.", "The gradients are those of the magnetic state, whose order, uneven filling of the orbitals or slight distortion can give a site a gradient or an asymmetry that the structure's symmetry forbids. Where it makes a site's atoms differ, the largest is given. An NQR line leaves out the hyperfine field of that order, which would split it.", "The remaining notes are on the crystal's structure and ground state.", "Without a U, r²SCAN can turn an insulating oxide or halide with moments into a metal.", "r²SCAN can give a metal moments that are too large, or that the real one lacks, and can choose the wrong order."], "caution": "Some of these results are doubtful; see the notes after them.", "values": {"sites": {"Pt": {"Vzz_1e21_V_per_m2": null}, "Al": {"Vzz_1e21_V_per_m2": 0.94, "asymmetry": 0.89, "Vzz_axis": "along b", "isotope": "27Al", "quadrupole_coupling_size_MHz": 3.34, "highest_NQR_line_MHz": 0.898}, "Cr": {"Vzz_1e21_V_per_m2": -6.56, "asymmetry": 0.34, "isotope": "53Cr", "quadrupole_coupling_size_MHz": 23.8, "highest_NQR_line_MHz": 12.1}, "O1": {"Vzz_1e21_V_per_m2": -14.3, "asymmetry": 0.33, "isotope": "17O", "quadrupole_coupling_size_MHz": 8.88, "highest_NQR_line_MHz": 2.61}, "O2": {"Vzz_1e21_V_per_m2": -11.2, "asymmetry": 0.16, "isotope": "17O", "quadrupole_coupling_size_MHz": 6.9, "highest_NQR_line_MHz": 2.06}, "O3": {"Vzz_1e21_V_per_m2": 9.32, "asymmetry": 0.57, "isotope": "17O", "quadrupole_coupling_size_MHz": 5.77, "highest_NQR_line_MHz": 1.64}}}, "structure": {"cell": {"a": 6.036, "b": 6.28, "c": 6.328}, "sites": [["Pt", "4e", 0.2486, 0, 0], ["Al", "2c", 0.5, 0.5, 0], ["Cr", "2d", 0.5, 0, 0.5], ["O", "4i", 0, 0, 0.2017], ["O", "4j", 0.5, 0, 0.2013], ["O", "8n", 0.2505, 0.3131, 0]], "relaxed_in": "r²SCAN", "starting_structure": "a calculated one, made by putting other elements into a structure from the Materials Project or the Crystallography Open Database and relaxing it with the learned potential PET-OMat"}, "ground_state": {"method": "r²SCAN", "program": "dft", "energy_above_hull_meV_per_atom": 18, "magnetic_order": "ferromagnetic", "kind_of_order_is_decided_in_this_method": false}, "notes_on_the_results": {"notes": ["In 10²¹ V/m², Vzz comes out as +12.4 (asymmetry 0.10) at Pt. That isn't given as a value, since it's what is left of large parts that cancel, on which our codes have disagreed.", "By Löwdin's projections, Al's p orbital along the axis of Vzz holds 0.42 electrons, and the two across it 0.44 each on average. These counts move charge from anions to cations, so they compare only between sites with like neighbours, and to about 0.03 electron. In our tests an imbalance of under 0.2 electron followed the gradient poorly.", "At Cr, O1, O2 and O3, a coarser mesh of k-points may change the gradient by up to a quarter, or by 0.04 × 10²¹ V/m² where it is small.", "Where the asymmetry is near 1, Vzz's sign and axis say little.", "The remaining notes are on the crystal's structure and ground state.", "The magnetic order is undecided, since the lowest states are too close to rank with confidence."]}, "run_times": {"this_property": ["r²SCAN single point with electric field gradients, 2 runs (12 atoms, spin-polarised): 20 s (9×9×9 k-mesh) and 36 s (12×12×12 k-mesh) on 16 vCPUs (AMD EPYC).", "r²SCAN single point (12 atoms, 768 k-points, spin-polarised): 28 s on 16 vCPUs (AMD EPYC).", "Together these used 22 vCPU-minutes."]}}